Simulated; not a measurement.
{"formula": "Sr2FeAlO6", "space_group": "Fm-3m", "property": "magnetocrystalline anisotropy and orbital moments", "method": {"name": "r²SCAN with spin–orbit coupling, by second variation with a local stand-in for r²SCAN's exchange–correlation kernel in the spins' response", "program": "dft", "known_error": "On 20 ferromagnetic metals in our tests, given their measured structures and orders, it had the measured easy direction for 15 and the anisotropy constant within a factor of two for 10, but another order can reverse its sign."}, "notes": ["These values belong to the calculated collinear order, which may well not be the real one, and another order would have others.", "The finest k-mesh has 1,960 points, with 124 empty bands and a smearing of 0.1 eV.", "The remaining notes are on the crystal's structure and ground state.", "r²SCAN+U can choose the wrong magnetic order, or give one to a crystal that really has none."], "caution": "The crystal's structure or ground state is in some doubt; see the notes after the results.", "values": {"anisotropy_constant_MJ_per_m3": null}, "structure": {"cell": {"a": 7.562}, "sites": [["Sr", "8c", 0.25, 0.25, 0.25], ["Fe", "4a", 0, 0, 0], ["Al", "4b", 0.5, 0.5, 0.5], ["O", "24e", 0.2474, 0, 0]], "relaxed_in": "r²SCAN+U (U = 2.5 eV on Fe)", "starting_structure": "a calculated one from the Alexandria database"}, "ground_state": {"method": "r²SCAN+U", "program": "dft", "energy_above_hull_meV_per_atom": 59, "magnetic_order": "antiferromagnetic"}, "notes_on_the_results": {"notes": ["None of the figures below is given as a value, since r²SCAN opens a gap that the crystal lacks in its ground state.", "Spin–orbit coupling is added to the collinear state by second variation. In r²SCAN the spin moments within atomic spheres are Fe ±2.32, O ±0.06 μB. This calculation leaves out the U, so its moments and gap differ from the ground state's. Without spin–orbit coupling, and on a rough k-mesh, the gap is about 0.4 eV, though the ground state's bands touch or overlap between its points.", "The easy axis comes out as c. Spins at right angles to it, along a, cost 0.0188 meV per magnetic atom more, so K = 0.0278 MJ/m³, to within about 0.0002 from the k-points and their smearing. The order has less symmetry than the crystal, and this is for the domain whose spins are reversed by the shortest step along [011] and kept by that along [110].", "Orbital moments within atomic spheres are all under 0.002 μB.", "In the calculated order, spins are opposed in 2/3 of the Fe–Fe pairs at 5.35 Å and in none at 7.56 Å. The real crystal's pattern can be another.", "The remaining notes are on the crystal's structure and ground state.", "The crystal comes out as a metal with its U, which suits insulators: a U favours moments, and an order of charges or orbitals that would open a gap can be missed."]}, "run_times": {"this_property": ["r²SCAN single point with force-theorem magnetic anisotropy, 2 runs (20 atoms, 245 k-points, spin-polarised): 17 s and 2.3 min (1,960-point k-mesh for the non-self-consistent bands) on 16 vCPUs.", "pymatgen, Ewald sums of magnetic dipoles: 1 s on 4 vCPUs (AMD EPYC).", "Together these used 41 vCPU-minutes."]}}